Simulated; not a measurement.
{"material": "Pt(001) on Pt₂Si(100) (ThH₂ structure)", "family": "metal films on silicides and a germanide", "design": {"metal": "Pt(001)", "substrate": "Pt2Si(100)"}, "interface": "Pt(001) on Pt₂Si(100) (ThH₂ structure)", "metal_structure": "fcc", "model": "A clean film on a clean face, at 0 K. It is strained to a common cell with at least six of its atoms to a layer, and never to a smaller one or a multiple of that, even where the two lattices match, so it usually meets the face at many different sites. The work of adhesion is the work to part them, or twice the metal's surface energy if that is less. The contact angle follows from it by the Young–Dupré equation.", "method": "r²SCAN+rVV10 with PAW at 450 eV, in the DFT code. The learned potential PET-MAD searched for the face's reconstruction and the film's placing, and DFT relaxed the lowest that it found, with the ceramic's lower half held and the film's outer layers rigid. There is no dipole correction. Each material's crystal and surface energy, and an insulator's band edges, were calculated once beforehand, and aren't among this design's timed runs.", "check_against_measurements": {"summary": "No measurement of wetting was found for these crystals, so the values are unchecked. On insulating oxides and halides, the same method's changes were 0.73 J/m² off, against 0.84 for predicting none.", "properties": {}}, "caution": "Some of these results are doubtful; see the notes after them.", "work_of_adhesion_J_per_m2": 3.85, "work_to_part_J_per_m2": 3.85, "work_to_part_before_sides_relax_J_per_m2": 4.29, "work_to_part_by_PET_MAD_J_per_m2": 3.22, "given_back_as_sides_relax_J_per_m2": {"film": 0.32, "ceramic": 0.11}, "contact_angle_degrees": 57, "metal_surface_energy_J_per_m2": 2.5, "ceramic_surface_energy_mean_of_both_faces_J_per_m2": 2.01, "first_layer_above_highest_ceramic_atom_angstrom": 1.95, "first_layer_to_nearest_ceramic_atom": {"Pt–Pt": {"least_angstrom": 2.71, "mean_angstrom": 2.75, "film_atoms": 6, "film_atoms_near_the_least": 6, "near_means_within_angstrom": 0.35}, "Pt–Si": {"least_angstrom": 2.38, "mean_angstrom": 2.92, "film_atoms": 6, "film_atoms_near_the_least": 4, "near_means_within_angstrom": 0.35}}, "in_the_top_angstrom_of_a_cell_of_the_bare_face": "1 Si and 2 Pt", "area_angstrom2": 46.7, "film_principal_strains": [0.0686, -0.0551], "angle_as_laid_between_film_shortest_in_plane_bond_and_face_shortest_repeat_degrees": 0.0, "k_mesh": [4, 3, 1], "crystals": ["Pt₂Si is indexed in I4/mmm, with a = 3.935 Å, c = 5.933 Å, as DFT relaxed it. It started from the Crystallography Open Database's entry 1539010, which PET-MAD relaxed first."], "structure_relaxed_by_PET_MAD": {"cell_angstrom": [[0.0, 5.933, 0.0], [-7.869, 0.0, 0.0], [0.0, 0.0, 27.103]], "elements": ["Pt", "Pt", "Pt", "Pt", "Si", "Si", "Pt", "Pt", "Pt", "Pt", "Si", "Si", "Pt", "Pt", "Pt", "Pt", "Si", "Si", "Pt", "Pt", "Pt", "Pt", "Si", "Si", "Pt", "Pt", "Pt", "Pt", "Si", "Si", "Pt", "Pt", "Pt", "Pt", "Pt", "Pt", "Pt", "Pt", "Pt", "Pt", "Pt", "Pt", "Pt", "Pt", "Pt", "Pt", "Pt", "Pt", "Pt", "Pt", "Pt", "Pt", "Pt", "Pt"], "positions_angstrom": [[-1.97, 4.548, 5.615], [-5.905, 4.548, 5.615], [-1.97, 1.379, 5.616], [-5.905, 1.379, 5.616], [-3.938, 5.931, 5.5], [-0.003, 5.931, 5.5], [-3.936, 1.495, 7.544], [-0.002, 1.495, 7.544], [-3.936, 4.436, 7.544], [-0.002, 4.436, 7.544], [-1.969, 2.966, 7.466], [-5.904, 2.966, 7.466], [-1.967, 4.45, 9.503], [-5.902, 4.45, 9.503], [-1.967, 1.483, 9.503], [-5.902, 1.483, 9.503], [-3.935, 0.0, 9.503], [0.0, 0.0, 9.503], [-3.934, 1.476, 11.46], [0.001, 1.457, 11.502], [-3.934, 4.455, 11.459], [0.0, 4.474, 11.502], [-1.947, 2.967, 11.507], [-5.92, 2.967, 11.508], [-1.972, 4.413, 13.457], [-5.897, 4.412, 13.457], [-1.972, 1.527, 13.458], [-5.895, 1.524, 13.457], [-3.933, 5.933, 13.521], [0.0, 5.938, 13.646], [-11.803, 4.395, 15.35], [-9.255, 5.935, 15.709], [-14.358, 5.939, 15.707], [-11.804, 7.468, 15.35], [-9.248, 8.903, 15.742], [-14.362, 8.904, 15.744], [-13.108, 7.41, 17.709], [-10.504, 7.412, 17.712], [-7.872, 7.42, 17.65], [-13.109, 4.46, 17.71], [-10.504, 4.459, 17.712], [-7.871, 4.448, 17.651], [-11.804, 5.932, 19.64], [-9.181, 5.932, 19.64], [-14.427, 5.932, 19.64], [-11.804, 8.898, 19.64], [-9.181, 8.898, 19.64], [-14.427, 8.898, 19.64], [-13.115, 7.415, 21.603], [-10.492, 7.415, 21.603], [-7.869, 7.415, 21.603], [-13.115, 4.448, 21.603], [-10.492, 4.448, 21.603], [-7.869, 4.448, 21.603]]}, "structure_relaxed_by_DFT": {"cell_angstrom": [[0.0, 5.933, 0.0], [-7.869, 0.0, 0.0], [0.0, 0.0, 27.103]], "elements": ["Pt", "Pt", "Pt", "Pt", "Si", "Si", "Pt", "Pt", "Pt", "Pt", "Si", "Si", "Pt", "Pt", "Pt", "Pt", "Si", "Si", "Pt", "Pt", "Pt", "Pt", "Si", "Si", "Pt", "Pt", "Pt", "Pt", "Si", "Si", "Pt", "Pt", "Pt", "Pt", "Pt", "Pt", "Pt", "Pt", "Pt", "Pt", "Pt", "Pt", "Pt", "Pt", "Pt", "Pt", "Pt", "Pt", "Pt", "Pt", "Pt", "Pt", "Pt", "Pt"], "positions_angstrom": [[-1.97, 4.548, 5.615], [-5.905, 4.548, 5.615], [-1.97, 1.379, 5.616], [-5.905, 1.379, 5.616], [-3.938, 5.931, 5.5], [-0.003, 5.931, 5.5], [-3.936, 1.495, 7.544], [-0.002, 1.495, 7.544], [-3.936, 4.436, 7.544], [-0.002, 4.436, 7.544], [-1.969, 2.966, 7.466], [-5.904, 2.966, 7.466], [-1.967, 4.45, 9.503], [-5.902, 4.45, 9.503], [-1.967, 1.483, 9.503], [-5.902, 1.483, 9.503], [-3.935, 0.0, 9.503], [0.0, 0.0, 9.503], [-3.936, 1.482, 11.46], [-0.002, 1.455, 11.488], [-3.936, 4.449, 11.46], [-0.002, 4.477, 11.488], [-1.946, 2.965, 11.492], [-5.927, 2.965, 11.492], [-1.957, 4.43, 13.423], [-5.918, 4.429, 13.423], [-1.956, 1.5, 13.423], [-5.919, 1.5, 13.423], [-3.938, 5.932, 13.463], [-0.004, 5.931, 13.608], [-11.807, 4.393, 15.28], [-9.244, 5.93, 15.687], [-14.374, 5.931, 15.686], [-11.808, 7.473, 15.279], [-9.236, 8.897, 15.699], [-14.38, 8.898, 15.698], [-13.105, 7.408, 17.636], [-10.51, 7.408, 17.636], [-7.873, 7.422, 17.605], [-13.105, 4.452, 17.636], [-10.51, 4.451, 17.637], [-7.873, 4.437, 17.605], [-11.808, 5.931, 19.54], [-9.185, 5.931, 19.54], [-14.431, 5.931, 19.54], [-11.808, 8.897, 19.54], [-9.185, 8.897, 19.54], [-14.431, 8.897, 19.54], [-13.119, 7.414, 21.503], [-10.496, 7.414, 21.503], [-7.873, 7.414, 21.503], [-13.119, 4.448, 21.503], [-10.496, 4.448, 21.503], [-7.873, 4.448, 21.503]]}, "notes_on_the_results": {"warnings": ["The first layer's atoms have moved sideways against one another by 0.7 Å in rms, so that layer has turned or rearranged under the rest of the film, and the results are for that structure. In PET-MAD this placing takes 3.22 J/m² to part, against a median of 3.11 for all 16.", "Relaxed from where they part, the two sides would give 4.01 J/m². The work to part is less, since a side lies lower when it's relaxed as it was first made."]}, "run_times": ["search of a film's placings with PET-MAD (54 atoms): 57 s on 16 vCPUs (AMD EPYC).", "r²SCAN+rVV10 relaxation of a slab, 5 runs (24 to 54 atoms): 48 to 126 s each on 16 vCPUs (AMD EPYC, Intel Xeon)."]}